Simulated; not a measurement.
{"material": "amorphous SiO₂/largely crystalline HfO₂ with an oxide layer of 75% La and 25% Zr", "family": "dipole layers between amorphous silica and largely crystalline hafnia", "design": {"dopant": "La", "codopant": "Zr", "share": 25}, "added_cations_1e14_per_cm2": {"La": 5.44, "Zr": 1.81}, "method": "Learned potentials made this structure. NEP89 quenched the two films, and PET-MAD relaxed them, and then, with every mass set to 25 u, melted the middle of the stack at 5000 K, held it at 3200 K for 4.5 ps, cooled it to 1400 K in 9 ps and then to 100 K, and relaxed it. r²SCAN at 500 eV (PAW, Γ point, dipole correction) then relaxed it for up to 12 steps, towards 0.12 eV/Å. Atoms tagged 0 stayed where the potentials put them, and those tagged 2 moved as one body. The undoped stacks' and crystalline oxides' values were calculated beforehand in the DFT code, with the same PAW files. A threshold shift is the vacuum step of a blank, which is the same stack with a layer of HfO₂, less this stack's.", "check_against_measurements": "This method missed its check: for six elements, differences between mean shifts were 0.32 V off, where 0.25 was allowed and predicting no change gives 0.44. That supports a large change's direction, and not its size. The other quantities are unchecked. No measured shift was compared for Zr.", "limits": "There is no silicon channel, gate metal or fixed charge, and the layer was put at the interface by hand. The potentials have no explicit long-range electrostatics. PET-MAD's energies favour large dipoles more than r²SCAN's do, so it probably exaggerates differences between layers. The slab's free faces can set its gap. The melt's height is fixed by an assumed volume for each oxide, which the added thickness mostly repeats.", "note": "This is one small glass. Its step scatters from glass to glass by 0.6 to 1.2 V, depending on the layer, so only the mean of many is a prediction. A state's shares are as the DFT code divides it among the atoms, and another division would give other shares.", "zero_of_the_shifts": "The blank only adds HfO₂ to HfO₂, which should shift nothing, yet its vacuum step lies 0.26 ± 0.05 V from that of the stack with no layer, for an unknown cause. So the zero of these shifts is unsure by about that much, and those from the blank were mostly more negative than the measured ones.", "threshold_shift_of_all_cells_V": {"mean": -0.582, "standard_error": 0.071, "cells": 128, "mean_from_the_stack_with_no_layer": -0.317}, "r2SCAN": {"vacuum_step_hafnia_less_silica_eV": -1.814, "slab_gap_eV": 4.157, "highest_filled_state_shares": {"O": 0.94, "Si": 0.01, "Hf": 0.02, "La": 0.03, "Zr": 0.0}, "lowest_empty_state_shares": {"O": 0.42, "Si": 0.0, "Hf": 0.57, "La": 0.01, "Zr": 0.0}, "threshold_shift_V": 0.196, "largest_force_left_eV_per_angstrom": 0.096, "dopants": {"La": {"effective_coordination_number": 5.53, "oxygen_bond_angstrom": 2.422, "share_of_its_oxygens_on_Si": 0.27, "share_of_its_oxygens_on_Hf": 0.77}, "Zr": {"effective_coordination_number": 4.74, "oxygen_bond_angstrom": 2.06, "share_of_its_oxygens_on_Si": 0.6, "share_of_its_oxygens_on_Hf": 0.3}}, "Si_O_Si_bridges": 42, "oxygens_on_one_Si": 12, "O_O_bonds": 0}, "structure_from_the_learned_potentials": {"cell_angstrom": [10.5, 10.5, 29.0], "elements": "O O O O Si O Si O O O O O Si O O Si Si Si O Si Si O O O Si O Si O O Si O O O Si O O O O O Si Si O O Si O O O O O Si Si O O O O O O Si Si O Si O O O Si Si O O Si O O Si O O Hf Hf O O O O O O O O O Hf Hf O Hf O Hf Hf Hf Hf O O Hf O Hf O O O O O O O O Hf Hf O Hf Hf Hf O O O Hf O O O O O O Hf O Hf O O O O O O Hf Hf O O O Hf O O O O Hf Hf O O La O La O O O O O Zr La O O Zr O O La La O La", "tags": "101100001101111010111001000011101101111100010001011101000000111001010010112112121122211212111222212212111212222211222221211211111212212111122212111111111111111111111", "positions_angstrom": [[3.203, 8.304, 9.94], [8.443, 6.073, 7.615], [6.331, 5.225, 12.225], [5.987, 7.053, 14.969], [9.724, 2.888, 8.096], [2.887, 0.908, 7.8], [4.263, 3.494, 6.768], [10.034, 6.24, 5.605], [0.783, 9.328, 9.881], [2.423, 10.029, 11.82], [4.219, 4.968, 6.101], [10.153, 6.548, 9.928], [3.737, 1.734, 8.908], [4.861, 0.472, 11.559], [0.859, 4.851, 11.77], [7.697, 0.242, 5.626], [3.273, 0.92, 11.677], [8.454, 5.959, 5.981], [7.234, 1.451, 11.023], [4.997, 6.133, 12.034], [0.064, 4.944, 15.119], [3.634, 6.554, 7.963], [2.22, 6.694, 5.799], [9.708, 1.47, 12.118], [1.938, 1.7, 6.714], [7.77, 4.581, 5.391], [6.352, 8.117, 5.885], [4.83, 7.526, 5.741], [7.826, 5.489, 10.032], [6.04, 0.576, 10.389], [8.424, 3.668, 11.706], [3.028, 2.708, 6.012], [8.913, 8.8, 8.774], [9.09, 5.653, 9.043], [8.655, 2.882, 6.908], [9.228, 2.11, 9.479], [6.524, 9.555, 14.219], [3.704, 5.368, 12.714], [2.913, 1.687, 10.289], [8.701, 2.186, 11.057], [7.491, 9.409, 8.269], [9.236, 10.458, 5.182], [0.541, 7.594, 7.7], [1.978, 8.836, 10.844], [6.641, 9.567, 5.153], [3.904, 3.24, 8.36], [10.012, 4.357, 8.731], [6.704, 9.77, 9.669], [6.643, 8.289, 7.468], [3.516, 6.75, 9.53], [7.872, 5.211, 11.652], [7.038, 8.53, 19.904], [7.672, 0.173, 7.26], [2.22, 5.865, 9.876], [0.144, 10.117, 7.467], [0.609, 8.67, 5.298], [5.844, 3.1, 6.597], [0.024, 8.908, 8.548], [0.727, 7.261, 6.099], [7.322, 1.73, 5.074], [0.947, 6.115, 10.816], [2.726, 1.975, 12.796], [4.766, 6.277, 10.423], [1.306, 0.767, 5.542], [0.179, 10.134, 5.837], [5.448, 8.351, 14.131], [0.671, 2.4, 7.515], [1.306, 7.554, 11.666], [3.73, 6.478, 6.366], [7.495, 7.1, 5.339], [5.246, 1.229, 9.13], [7.357, 3.101, 5.98], [4.241, 4.979, 20.322], [6.806, 5.418, 19.571], [7.389, 6.859, 23.498], [2.578, 3.505, 20.051], [8.634, 6.91, 18.053], [8.537, 1.609, 23.926], [4.239, 8.742, 20.374], [8.863, 3.36, 22.113], [1.904, 5.444, 19.47], [8.742, 8.39, 15.405], [3.286, 5.105, 23.924], [0.889, 3.356, 21.92], [0.85, 8.608, 23.879], [8.368, 10.164, 19.666], [2.585, 10.168, 19.847], [8.538, 8.607, 23.926], [5.214, 4.918, 18.3], [6.137, 3.361, 21.914], [5.053, 1.505, 17.868], [2.452, 3.38, 16.804], [3.247, 6.859, 19.993], [7.389, 3.359, 23.5], [3.292, 8.612, 23.923], [6.096, 8.61, 23.868], [4.728, 8.611, 22.393], [1.29, 0.109, 18.44], [9.98, 8.61, 22.404], [3.292, 1.61, 23.922], [1.283, 2.914, 18.607], [3.608, 3.359, 22.105], [8.657, 1.18, 14.992], [8.998, 2.966, 17.607], [9.541, 8.574, 20.251], [3.613, 6.86, 22.113], [9.015, 5.464, 15.388], [4.728, 1.611, 22.393], [7.392, 10.358, 23.5], [0.848, 1.611, 23.881], [9.98, 1.61, 22.405], [2.142, 3.358, 23.503], [7.598, 10.114, 15.836], [4.638, 7.013, 18.52], [8.861, 6.862, 22.108], [6.092, 5.11, 23.87], [2.142, 6.859, 23.504], [6.139, 6.858, 21.912], [0.891, 6.862, 21.919], [1.759, 7.885, 16.478], [3.612, 10.362, 22.106], [3.222, 1.556, 20.355], [6.307, 1.126, 16.354], [2.146, 10.359, 23.505], [3.947, 10.185, 18.232], [5.519, 8.908, 18.696], [0.905, 6.072, 14.264], [6.406, 0.352, 19.058], [8.934, 10.47, 17.769], [0.844, 5.114, 23.872], [0.838, 1.699, 16.12], [8.534, 5.112, 23.923], [4.726, 5.109, 22.395], [7.592, 6.889, 16.262], [6.096, 1.612, 23.867], [3.853, 3.224, 18.491], [9.483, 5.25, 20.301], [10.414, 1.521, 17.919], [1.88, 8.217, 19.535], [8.865, 10.359, 22.114], [0.89, 10.358, 21.924], [6.14, 10.358, 21.914], [8.14, 6.812, 20.011], [9.976, 5.112, 22.399], [3.578, 1.718, 16.454], [3.62, 5.1, 17.002], [8.062, 3.427, 19.726], [6.642, 8.673, 17.033], [0.511, 6.848, 18.122], [8.727, 6.317, 12.451], [4.002, 8.762, 14.786], [0.163, 3.562, 14.195], [0.61, 10.085, 14.225], [6.529, 5.244, 16.773], [10.369, 1.38, 14.055], [3.193, 6.488, 15.274], [9.454, 1.4, 20.094], [0.816, 4.816, 16.559], [2.193, 3.968, 13.031], [6.288, 3.113, 18.15], [5.128, 7.646, 12.654], [2.352, 10.114, 16.022], [10.002, 7.819, 13.576], [2.752, 4.002, 14.87], [7.538, 3.247, 15.975]]}, "structure_after_r2SCAN": {"cell_angstrom": [10.5, 10.5, 29.0], "elements": "O O O O Si O Si O O O O O Si O O Si Si Si O Si Si O O O Si O Si O O Si O O O Si O O O O O Si Si O O Si O O O O O Si Si O O O O O O Si Si O Si O O O Si Si O O Si O O Si O O Hf Hf O O O O O O O O O Hf Hf O Hf O Hf Hf Hf Hf O O Hf O Hf O O O O O O O O Hf Hf O Hf Hf Hf O O O Hf O O O O O O Hf O Hf O O O O O O Hf Hf O O O Hf O O O O Hf Hf O O La O La O O O O O Zr La O O Zr O O La La O La", "tags": "101100001101111010111001000011101101111100010001011101000000111001010010112112121122211212111222212212111212222211222221211211111212212111122212111111111111111111111", "positions_angstrom": [[3.24, 8.082, 10.026], [8.443, 6.073, 7.615], [6.241, 4.807, 12.109], [5.899, 6.459, 14.859], [9.724, 2.888, 8.096], [2.887, 0.908, 7.8], [4.263, 3.494, 6.768], [10.034, 6.24, 5.605], [0.838, 9.216, 9.876], [2.456, 9.836, 11.797], [4.219, 4.968, 6.101], [10.05, 6.503, 9.964], [3.739, 1.727, 8.908], [4.852, 0.365, 11.538], [0.788, 4.668, 11.665], [7.697, 0.242, 5.626], [3.254, 0.748, 11.636], [8.454, 5.959, 5.981], [7.223, 1.354, 10.996], [4.905, 5.711, 11.959], [0.003, 4.305, 15.08], [3.634, 6.554, 7.963], [2.22, 6.694, 5.799], [9.683, 1.174, 12.028], [1.938, 1.7, 6.714], [7.77, 4.581, 5.391], [6.352, 8.117, 5.885], [4.83, 7.526, 5.741], [7.766, 5.301, 10.001], [6.016, 0.509, 10.37], [8.496, 3.474, 11.679], [3.028, 2.708, 6.012], [8.917, 8.821, 8.79], [9.028, 5.602, 9.048], [8.655, 2.882, 6.908], [9.244, 2.042, 9.438], [6.507, 8.978, 14.173], [3.624, 4.976, 12.689], [2.919, 1.603, 10.288], [8.722, 2.007, 11.01], [7.491, 9.409, 8.269], [9.236, 10.458, 5.182], [0.541, 7.594, 7.7], [1.982, 8.638, 10.855], [6.641, 9.567, 5.153], [3.904, 3.24, 8.36], [10.012, 4.357, 8.731], [6.669, 9.711, 9.648], [6.643, 8.289, 7.468], [3.454, 6.548, 9.521], [7.798, 4.945, 11.61], [7.004, 7.782, 19.816], [7.672, 0.173, 7.26], [2.085, 5.727, 9.718], [0.144, 10.117, 7.467], [0.609, 8.67, 5.298], [5.844, 3.1, 6.597], [0.024, 8.908, 8.548], [0.727, 7.261, 6.099], [7.322, 1.73, 5.074], [0.876, 5.948, 10.735], [2.61, 1.701, 12.772], [4.632, 5.867, 10.364], [1.306, 0.767, 5.542], [0.179, 10.134, 5.837], [5.408, 7.809, 14.061], [0.671, 2.4, 7.515], [1.297, 7.343, 11.64], [3.73, 6.478, 6.366], [7.495, 7.1, 5.339], [5.242, 1.212, 9.128], [7.357, 3.101, 5.98], [4.212, 4.245, 20.204], [6.752, 4.684, 19.444], [7.297, 6.087, 23.377], [2.561, 2.777, 19.923], [8.57, 6.176, 17.924], [8.445, 0.838, 23.804], [4.206, 7.994, 20.257], [8.771, 2.589, 21.992], [1.865, 4.699, 19.4], [8.71, 7.746, 15.364], [3.194, 4.334, 23.802], [0.797, 2.585, 21.799], [0.758, 7.837, 23.757], [8.338, 9.415, 19.559], [2.585, 9.427, 19.708], [8.446, 7.836, 23.805], [5.181, 4.211, 18.17], [6.045, 2.59, 21.792], [4.965, 0.796, 17.807], [2.404, 2.719, 16.666], [3.232, 6.114, 19.857], [7.297, 2.588, 23.378], [3.2, 7.841, 23.801], [6.004, 7.839, 23.746], [4.636, 7.84, 22.271], [1.273, -0.586, 18.34], [9.888, 7.838, 22.282], [3.199, 0.838, 23.801], [1.261, 2.172, 18.525], [3.516, 2.588, 21.984], [8.634, 0.545, 14.9], [8.948, 2.236, 17.554], [9.512, 7.808, 20.116], [3.521, 6.088, 21.992], [8.967, 4.828, 15.302], [4.636, 0.84, 22.271], [7.3, 9.586, 23.378], [0.755, 0.839, 23.759], [9.888, 0.839, 22.284], [2.05, 2.586, 23.382], [7.597, 9.474, 15.788], [4.633, 6.306, 18.393], [8.769, 6.091, 21.986], [6.0, 4.338, 23.749], [2.05, 6.088, 23.382], [6.047, 6.086, 21.79], [0.799, 6.09, 21.798], [1.665, 7.23, 16.331], [3.52, 9.59, 21.985], [3.393, 0.799, 20.174], [6.276, 0.44, 16.322], [2.054, 9.587, 23.383], [3.919, 9.432, 18.086], [5.507, 8.194, 18.593], [0.927, 5.375, 14.227], [6.387, -0.366, 18.974], [8.912, 9.758, 17.669], [0.752, 4.342, 23.75], [0.786, 1.065, 16.017], [8.442, 4.34, 23.801], [4.633, 4.337, 22.273], [7.533, 6.222, 16.125], [6.004, 0.84, 23.745], [3.8, 2.537, 18.352], [9.402, 4.477, 20.188], [10.386, 0.832, 17.824], [1.876, 7.488, 19.406], [8.772, 9.588, 21.992], [0.798, 9.587, 21.802], [6.047, 9.587, 21.792], [8.094, 6.054, 19.876], [9.884, 4.341, 22.277], [3.538, 1.038, 16.357], [3.512, 4.457, 16.978], [7.969, 2.655, 19.642], [6.621, 7.984, 16.943], [0.458, 6.165, 18.013], [8.569, 6.048, 12.473], [3.971, 8.208, 14.739], [0.11, 2.976, 14.109], [0.566, 9.518, 14.064], [6.433, 4.565, 16.608], [10.335, 0.833, 13.946], [3.268, 5.88, 15.257], [9.408, 0.652, 20.009], [0.709, 4.106, 16.527], [2.023, 3.659, 12.98], [6.224, 2.409, 18.046], [5.086, 7.22, 12.556], [2.291, 9.465, 15.911], [10.082, 7.272, 13.605], [2.722, 3.455, 14.8], [7.462, 2.533, 15.923]]}, "run_times": ["melt and quench of 2 cells with the learned potential PET-MAD, 64 runs (165 atoms): 2,070 to 5,464 s each on 4 vCPUs (AMD EPYC, Intel Xeon).", "r²SCAN relaxation, 128 runs (165 atoms): 116 to 907 s each on 16 vCPUs (AMD EPYC, Intel Xeon).", "HSE06 single point, 4 runs (165 atoms): 551 to 879 s each on 16 vCPUs (AMD EPYC, Intel Xeon)."]}